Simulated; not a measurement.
{"formula": "RhPt6Au", "space_group": "P4/mmm", "property": "optical response and colour of a metal", "method": {"name": "r²SCAN", "program": "dft", "known_error": "In our tests on 21 metals, its reflectance near 633 nm missed the measured one by 4 percentage points in the median, but by 19 to 28 in copper, TiN and AuAl₂, and in an earlier test by 38 in VN."}, "notes": ["The spectrum is that of independent particles, without local fields or spin–orbit coupling. The free electrons' damping isn't calculated, but taken as 0.1 eV. The transitions between bands are smeared by 0.1 eV, and their lifetimes, which would smooth peaks and dips, are left out.", "A reflectance is a flat surface's at normal incidence, and the colour is that of its mirror reflection in daylight. They and ε are means over polarisations. The film is free-standing and has that mean ε, and the sunlight is AM1.5G. The sphere is far smaller than the wavelength, and a value for a range is a mean over photon energy.", "These are the figures of the magnetic order that is given, and can change much with that order. The plasma energy and colour can be far off if the moments are false.", "The lowest plasmon is taken as the first energy at which ε₁ rises through zero with an ε₂ under 2, or under 5 if that zero is sharp.", "The remaining notes are on the crystal's structure and ground state.", "The magnetic orders were compared without spin–orbit coupling, which is strong on Rh, and can change which is lowest.", "r²SCAN can give a metal moments that are too large, or that the real one lacks, and can choose the wrong order."], "values": {"unscreened_plasma_energy_of_free_electrons_eV": 6.33, "least_unscreened_plasma_energy_over_polarisations_eV": 5.67, "polarisation_of_plasmon_and_onset": "across c", "lowest_plasmon_eV": null, "interband_onset_eV": null, "reflectance_percent": {"450 nm": 69, "550 nm": 73, "633 nm": 75, "650 nm": 75}, "permittivity_at_633_nm": {"ε1": -20, "ε2": 24}, "interband_ε2": {"0.5 eV": 104, "0.75 eV": 120, "1 eV": 76, "1.25 eV": 48, "1.5 eV": 33, "2 eV": 23, "3 eV": 12, "5 eV": 4.6}, "plasmonic_quality_−ε1/ε2_at_633_nm": 0.85, "colour_CIELAB": {"L*": 88, "a*": 0, "b*": 3, "C*": 3}, "sunlight_absorbed_by_an_opaque_piece_percent": 23, "daylight_through_a_10_nm_film_percent": 17, "width_of_hyperbolic_range_eV": 0.0, "absorption_of_a_small_sphere_in_water_um2_per_um3": {"400 to 700 nm": 12, "700 to 1350 nm": 2.1}, "mean_interband_ε2_from_800_to_2500_nm": 76}, "structure": {"cell": {"a": 3.953, "c": 7.9}, "sites": [["Rh", "1a", 0, 0, 0], ["Pt", "1c", 0.5, 0.5, 0], ["Pt", "1d", 0.5, 0.5, 0.5], ["Pt", "4i", 0, 0.5, 0.2428], ["Au", "1b", 0, 0, 0.5]], "relaxed_in": "r²SCAN", "starting_structure": "a calculated one from the Alexandria database"}, "ground_state": {"method": "r²SCAN", "program": "dft", "energy_above_hull_meV_per_atom": 25, "magnetic_order": "ferromagnetic"}, "notes_on_the_results": {"notes": ["The free electrons' plasma energy is 6.33 eV (6.6 across c and 5.7 along c). The plasmon is given for light polarised across c, where the crystal conducts best. That polarisation's ε₁ first rises through zero at 6.15 eV, but with an ε₂ of 3.5 that is too damped to count as a plasmon. With such a loss a zero counts only if its width is under a fifth of its energy, and this one's width is 2.62 eV. That polarisation has no plasmon up to 24 eV.", "For light polarised across c, the ε₂ of the transitions between bands is already over 1 at 0.3 eV, the lowest energy that is looked at, so no onset is given.", "The absorption of a small sphere of it in water has no strong, clear peak between 0.5 and 5 eV, but rises to 112 μm² per μm³ by 5 eV. The sphere's plasmon needs ε₁ near −3.5 and a small ε₂.", "From 6.16 eV to 6.21 eV, ε₁ is negative for one polarisation and positive for another. But to count as hyperbolic it has to be larger in size than ε₂ in both, and no such range is 0.05 eV wide. Within that stretch it comes nearest at 6.19 eV, where ε is 0.10 + 3.5i across c and −0.08 + 3.4i along c."]}, "run_times": {"this_property": ["r²SCAN single point with independent-particle optics (8 atoms, 784 k-points, 196-point k-mesh for the optics, 149 bands, k·p interpolation between the k-points, spin-polarised): 3.8 min on 4 vCPUs (AMD EPYC)."]}}